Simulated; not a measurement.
{"formula": "Rb2Cu2ThS4", "space_group": "C2/m", "property": "spin–orbit splittings at the band edges", "method": {"name": "r²SCAN with spin–orbit coupling", "program": "dft", "known_error": "In our tests on 11 semiconductors with no atom heavier than tellurium, r²SCAN's split-off energies were typically 5% under the measured ones (in Carrier and Wei, arXiv:cond-mat/0403409), while its gaps are usually too narrow, and its spin splittings have had only one test against measurement (Sakano et al., arXiv:1205.3005)."}, "notes": ["The bands, and so the gap, were made self-consistent with spin–orbit coupling, with no atom moved.", "The crystal has an inversion, which with time reversal keeps every level twofold, so no band's spins are split.", "The remaining notes are on the crystal's structure and ground state.", "r²SCAN puts Cu's and Ag's filled d levels too high, so such a compound's gap is typically 0.6 to 1.1 eV too narrow, and can close."], "structure": {"cell": {"a": 14.662, "b": 4.051, "c": 7.853, "beta": 109.49}, "sites": [["Rb", "4i", 0.1388, 0, 0.5643], ["Cu", "4i", 0.3201, 0, 0.0143], ["Th", "2a", 0, 0, 0], ["S", "4i", 0.2002, 0, 0.1607], ["S", "4i", 0.4764, 0, 0.2294]], "relaxed_in": "r²SCAN", "starting_structure": "a calculated one from the Alexandria database"}, "values": {"r²SCAN_gap_without_the_coupling_eV": 1.31, "r²SCAN_gap_with_the_coupling_eV": 1.3, "valence_top_at": "Γ", "conduction_bottom_at": "Γ", "valence_spin_splitting_meV": 0, "valence_spin_splitting_coefficient_α_eV_Å": 0, "conduction_spin_splitting_meV": 0, "conduction_spin_splitting_coefficient_α_eV_Å": 0}, "ground_state": {"method": "r²SCAN", "program": "dft", "energy_above_hull_meV_per_atom": 5, "magnetic_order": "none"}, "notes_on_the_results": {"notes": ["Without the coupling, neither edge is a threefold level that lies clear of the other bands, so no split-off energy is given."]}, "run_times": {"this_property": ["r²SCAN+SOC single point with band energies (9 atoms, 48 k-points, with a search for the band edges over many further k-points): 18 s on 16 vCPUs (Intel Xeon)."]}}